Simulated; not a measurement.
{"formula": "Cu3Co3Te2O16", "space_group": "P1", "property": "band gap", "method": {"name": "HSE06, without phonons or spin–orbit coupling, but for the values that name the coupling", "program": "dft", "known_error": "In our tests on 44 magnetic insulators of 3d metals, HSE06 missed the measured gap, mostly an edge of absorption, by 0.7 eV on average, and was usually too wide."}, "notes": ["The least direct gap is taken within one spin.", "HSE06 can hold up moments and open a false gap in a compound that is really a metal, as many with one d electron or a mixed valence are.", "That is with the moments along c, and is only an estimate, since a magnet's band edges may be other states in the two methods.", "Coordinates of k are in the reciprocal axes of the conventional cell.", "The remaining notes are on the crystal's structure and ground state.", "r²SCAN binds monovalent Cu in oxides too weakly against divalent Cu and the metal, by about 0.1 eV for each Cu atom in our test against measurement. So it makes Cu₂O unstable against CuO and Cu, though the real one is stable.", "r²SCAN+U can choose the wrong magnetic order, or give one to a crystal that really has none.", "With a U, an order of the d orbitals can distort a crystal far more than it really does."], "caution": "The crystal's structure or ground state is in some doubt; see the notes after the results.", "structure": {"cell": {"a": 5.774, "b": 9.841, "c": 10.501, "alpha": 62.98, "beta": 75.88, "gamma": 87.95}, "sites": [["Cu", "1a", 0, 0, 0], ["Cu", "1a", 0.007, 0.667, 0.499], ["Cu", "1a", 0.2574, 0.4193, 0.4981], ["Cu", "1a", 0.4992, 0.4995, 0.0009], ["Cu", "1a", 0.5064, 0.167, 0.4994], ["Cu", "1a", 0.7575, 0.919, 0.4985], ["Co", "1a", 0.0086, 0.4992, 0.0022], ["Co", "1a", 0.2553, 0.2542, 0.9989], ["Co", "1a", 0.2595, 0.9142, 0.5049], ["Co", "1a", 0.5087, 0.0012, 0.0014], ["Co", "1a", 0.7562, 0.7558, 0.9984], ["Co", "1a", 0.759, 0.4146, 0.5047], ["Te", "1a", 0.1273, 0.2813, 0.2746], ["Te", "1a", 0.3475, 0.8567, 0.7806], ["Te", "1a", 0.628, 0.7823, 0.2737], ["Te", "1a", 0.8465, 0.3566, 0.7805], ["O", "1a", 0.0373, 0.5417, 0.4086], ["O", "1a", 0.0561, 0.7209, 0.8885], ["O", "1a", 0.0605, 0.2242, 0.8815], ["O", "1a", 0.0895, 0.0649, 0.3757], ["O", "1a", 0.1446, 0.5008, 0.6346], ["O", "1a", 0.1824, 0.9948, 0.6381], ["O", "1a", 0.1827, 0.5041, 0.128], ["O", "1a", 0.2252, 0.042, 0.091], ["O", "1a", 0.2872, 0.4658, 0.898], ["O", "1a", 0.31, 0.9781, 0.8815], ["O", "1a", 0.3346, 0.3179, 0.3767], ["O", "1a", 0.3368, 0.8143, 0.3791], ["O", "1a", 0.4045, 0.7749, 0.6354], ["O", "1a", 0.4141, 0.2757, 0.1276], ["O", "1a", 0.4736, 0.2938, 0.5891], ["O", "1a", 0.4772, 0.7855, 0.1215], ["O", "1a", 0.537, 0.0417, 0.4089], ["O", "1a", 0.5543, 0.2217, 0.8881], ["O", "1a", 0.5616, 0.7256, 0.8818], ["O", "1a", 0.5911, 0.5659, 0.3748], ["O", "1a", 0.6444, 0.0013, 0.6348], ["O", "1a", 0.6827, 0.4956, 0.6377], ["O", "1a", 0.6855, 0.0052, 0.1278], ["O", "1a", 0.7283, 0.5433, 0.0889], ["O", "1a", 0.7894, 0.9672, 0.8991], ["O", "1a", 0.8106, 0.4769, 0.8824], ["O", "1a", 0.8344, 0.8175, 0.3771], ["O", "1a", 0.8365, 0.313, 0.3801], ["O", "1a", 0.9026, 0.2746, 0.6356], ["O", "1a", 0.9169, 0.7778, 0.1264], ["O", "1a", 0.9744, 0.793, 0.5893], ["O", "1a", 0.9757, 0.2849, 0.1214]], "relaxed_in": "r²SCAN+U (U = 2.3 eV on Co)", "starting_structure": "a calculated one from the Alexandria database"}, "values": {"band_gap_eV": 1.45, "gap_type": "indirect", "valence_top_at": "Γ", "conduction_bottom_at": "zone-boundary point k = (0.5, 0.5, 0.5)", "least_direct_gap_eV": 1.52, "least_direct_gap_at": "Γ", "band_gap_with_spin_orbit_eV": 1.45, "sizes_of_the_largest_moments_within_atomic_spheres_μB": {"Cu": 1.06, "Co": 0.91, "O": 0.33}}, "ground_state": {"method": "r²SCAN+U", "program": "dft", "energy_above_hull_meV_per_atom": 134, "band_gap_eV": 0.32, "band_gap_with_spin_orbit_eV": 0.32, "magnetic_order": "ferrimagnetic"}, "notes_on_the_results": {"notes": ["Both edges belong to the minority spin.", "Spin–orbit coupling doesn't change the gap in r²SCAN+U on this structure, and so is taken not to change HSE06's.", "The coupling changes the ground state's gap by at most a third, and on average narrows its direct gaps by under a third of the least one, so the bands are taken not to be inverted by it.", "The remaining notes are on the crystal's structure and ground state.", "The crystal's relaxation began in space group Cm with 24 atoms in the primitive cell, and didn't keep that symmetry.", "One compound that might be among its lowest competing phases, Cu₅Co₁₉O₃₂ (structure by analogy, space group R3m, with 56 atoms in its primitive cell), went uncalculated, so the energy above the hull may be too low.", "The ground state's band edges weren't searched for again with spin–orbit coupling, so its gap with that may be too wide."]}, "run_times": {"this_property": ["HSE06 single point with band energies, with its SCF unconverged, 2 runs (48 atoms, 16 k-points, bands at 6 k-points, spin-polarised): 9.4 to 20 min each on 32 vCPUs (Intel Xeon).", "PBEsol+U single point, 7 runs (48 atoms, 8 k-points, spin-polarised): 39 s to 4.4 min each on 4 vCPUs, summing to 12 min.", "PBEsol+U search for the lowest filling of the orbitals (48 atoms, 8 k-points, spin-polarised, light settings): 33 min on 16 vCPUs (Intel Xeon).", "HSE06 single point with band energies (48 atoms, 16 k-points, bands at 6 k-points, spin-polarised): 6.1 min on 32 vCPUs (Intel Xeon).", "Together these used 28 vCPU-hours."]}}